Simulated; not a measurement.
{"formula": "LaInO", "space_group": "P4/nmm", "property": "surface energy and work function", "of": {"face": "(1 0 0)", "termination": "half a plane of LaInO, with LaInO at 2.04 Å beneath it as cut"}, "method": {"name": "r²SCAN on a slab", "program": "dft", "known_error": "In our r²SCAN tests, work functions were 0.2 eV too low on average and up to 0.7 (37 faces of 16 crystals), and five elements' mean surface energies within 21% of measurement; compounds' are untested."}, "notes": ["The surface stress is rough: in our test on one face of a metal, it went from 0.8 to 1.9 N/m with the mesh and the thickness.", "The cut leaves half of one plane on each side, and a face that ends in a whole plane can have very different values.", "The cut breaks 11.4 La–In (3.78 Å), 5.7 In–In (3.17 Å), 5.7 La–La (3.76 Å) and 5.7 La–O (2.37 Å) bonds per nm², for the two new faces together.", "The slab is bare and stoichiometric. A learned potential (PET-OMat) chose its cut and starting positions, from which r²SCAN relaxed it, with its middle held. A reconstruction may have been missed, and no other thickness was tried."], "caution": "Some of these results are doubtful; see the notes after them.", "structure": {"origin_choice": 2, "cell": {"a": 4.089, "c": 8.576}, "sites": [["La", "2c", 0.25, 0.25, 0.1398], ["In", "2c", 0.25, 0.25, 0.5757], ["O", "2a", 0.75, 0.25, 0]], "relaxed_in": "r²SCAN", "starting_structure": "a calculated one from the Alexandria database", "slab": {"atoms": 48, "thickness_A": 16.4, "surface_cell": {"a": 4.09, "b": 17.15, "gamma": 90.0}}}, "values": {"surface_energy_J_per_m2": 0.71, "work_function_eV": 2.66, "tensile_surface_stress_averaged_over_directions_N_per_m": -0.5, "outer_atoms_move_out_from_slab_middle_A": {"La": -0.2, "In": -0.81, "O": -0.03}}, "ground_state": {"method": "r²SCAN", "program": "dft", "energy_above_hull_meV_per_atom": 29, "magnetic_order": "none"}, "notes_on_the_results": {"notes": ["The final run, on a finer mesh than the relaxation's, leaves forces of up to 0.08 eV/Å, so the moves are rough.", "Another cut of this face gives 0.66 J/m²."]}, "run_times": {"this_property": ["The learned potential PET-OMat, first guess at the structure, which DFT may not use (6 atoms): 10 s on 4 vCPUs (AMD EPYC).", "The learned potential PET-OMat, screening and relaxations of candidate slabs, 3 runs (at most 112 atoms): from 38 s (1 face) to 2.7 min (12 faces) on 16 vCPUs, summing to 4.3 min.", "r²SCAN relaxation in a fixed cell, 4 runs (cell with vacuum): from 15 s (12 atoms, 81 k-points, 5 steps) to 1.8 min (48 atoms, 27 k-points, 8 steps) on 16 vCPUs (AMD EPYC), summing to 3.2 min.", "r²SCAN single point (24 atoms, 84 k-points, cell with vacuum): 4 s on one H100 GPU.", "r²SCAN single point, 4 runs: from 18 s (6 atoms, 1,568 k-points) to 54 s (12 atoms, 196 k-points, cell with vacuum) on 4 vCPUs, summing to 2.2 min.", "r²SCAN single point, 3 runs: from 20 s (12 atoms, 896 k-points) to 2.2 min (48 atoms, 56 k-points, cell with vacuum) on 16 vCPUs (AMD EPYC), summing to 3.2 min.", "Together these used 3.0 vCPU-hours and 4 s of an H100.", "These runs were for 4 cuts of its faces together."]}}